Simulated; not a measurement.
{"formula": "Sr3MgGe2O8", "space_group": "C2/c", "property": "band gap under pressure", "method": {"name": "r²SCAN, from cells of slightly less and more volume with the shape and atoms relaxed, at 0 K", "program": "dft", "known_error": "In our tests of r²SCAN on nine mostly stiff crystals without moments, the gap's dE/d ln V was on average 1.0 eV from the measured one and its dE/dP 7 meV per GPa, though a soft crystal's error per GPa can be many times that."}, "notes": ["The remaining notes are on the crystal's structure and ground state.", "The gap in r²SCAN is typically 20 to 30% too narrow, by our tests."], "values": {"gap_slope_with_pressure_meV_per_GPa": 30.3, "gap_slope_with_log_volume_eV": -2.9, "least_direct_gap_slope_with_log_volume_eV": -2.9, "hydrostatic_bulk_modulus_GPa": 96.0}, "structure": {"cell": {"a": 9.614, "b": 5.608, "c": 14.072, "beta": 90.97}, "sites": [["Sr", "4e", 0, 0.0624, 0.25], ["Sr", "8f", 0.1732, 0.4804, 0.5846], ["Mg", "4a", 0, 0, 0], ["Ge", "8f", 0.1592, 0.4819, 0.8616], ["O", "8f", 0.0609, 0.2234, 0.8812], ["O", "8f", 0.0748, 0.2878, 0.4259], ["O", "8f", 0.1784, 0.4051, 0.2484], ["O", "8f", 0.1826, 0.0507, 0.075]], "relaxed_in": "r²SCAN", "starting_structure": "a guess, made by putting other elements into another crystal's structure, and relaxing or resizing it with learned potentials"}, "ground_state": {"method": "r²SCAN", "program": "dft", "energy_above_hull_meV_per_atom": 1, "band_gap_eV": 4.62, "magnetic_order": "none"}, "notes_on_the_results": {"notes": ["With 2% less and more volume (steps of 0.02 in ln V), and the shape and atoms relaxed, the pressure changes by +2.01 and −1.83 GPa, which is a bulk modulus of 96.0 GPa. Each 1% of volume changes a by 0.45%, b by 0.24% and c by 0.31%, and the angles too.", "The r²SCAN gap changes by +55 meV when squeezed and by −61 meV when stretched, so dE/d ln V is −2.90 eV and dE/dP is 30.3 meV per GPa.", "The gap stays direct, so the least direct gap has nearly the same slope."]}, "run_times": {"this_property": ["r²SCAN relaxation in a fixed cell, 9 runs (28 atoms, 120 k-points): from 22 s (3 steps) to 58 s (5 steps) on 16 vCPUs (Intel Xeon), summing to 6.0 min.", "r²SCAN single point with band energies, 3 runs (28 atoms): from 12 s (32 k-points, bands at 40 k-points) to 25 s (24 k-points, bands at 38 k-points) on 16 vCPUs (Intel Xeon), summing to 52 s.", "Together these used 1.8 vCPU-hours."]}}